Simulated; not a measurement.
{"formula": "Sc4Co2RuGa", "space_group": "R-3m", "property": "electric field gradients and quadrupole couplings", "method": {"name": "r²SCAN", "program": "dft", "known_error": "In our tests on 74 crystals, none a known magnet or with a U, 83 quadrupole couplings lay typically 10% from the measured ones, but small ones can be far off, and in four salts with nearly degenerate d orbitals Fe's Mössbauer splittings were mostly 1.6 to 3 times too large."}, "notes": ["The gradients are for atoms at rest. Vzz is the tensor's principal value of largest size. A coupling is the size of eQVzz/h, for the isotope's tabulated quadrupole moment Q (Stone, IAEA, INDC(NDS)-0833, 2021). A site's number counts its element's sites in the structure's order.", "The gradients are those of the magnetic state, whose order, uneven filling of the orbitals or slight distortion can give a site a gradient or an asymmetry that the structure's symmetry forbids. Where it makes a site's atoms differ, the largest is given. An NQR line leaves out the hyperfine field of that order, which would split it.", "The remaining notes are on the crystal's structure and ground state.", "r²SCAN puts the magnetic metals Cr, Fe and Co too low in energy beside many of their compounds, so one that has been made can seem unstable, most of all where that element is among its competing phases.", "r²SCAN can give a metal moments that are too large, or that the real one lacks, and can choose the wrong order."], "caution": "Some of these results are doubtful; see the notes after them.", "values": {"sites": {"Sc1": {"Vzz_1e21_V_per_m2": -1.1, "asymmetry": 0.22, "isotope": "45Sc", "quadrupole_coupling_size_MHz": 5.85, "highest_NQR_line_MHz": 1.25}, "Sc2": {"Vzz_1e21_V_per_m2": 0.92, "asymmetry": 0.59, "isotope": "45Sc", "quadrupole_coupling_size_MHz": 4.92, "highest_NQR_line_MHz": 1.02}, "Co": {"Vzz_1e21_V_per_m2": -1.0, "asymmetry": 0.06, "isotope": "59Co", "quadrupole_coupling_size_MHz": 10.2, "highest_NQR_line_MHz": 2.18}, "Ru": {"Vzz_1e21_V_per_m2": 3.18, "asymmetry": 0.27, "isotope": "101Ru", "quadrupole_coupling_size_MHz": 35.4, "highest_NQR_line_MHz": 10.5}, "Ga": {"Vzz_1e21_V_per_m2": 1.02, "asymmetry": 0.77, "Vzz_axis": "at right angles to c", "isotope": "69Ga", "quadrupole_coupling_size_MHz": 4.21, "highest_NQR_line_MHz": 2.3}}}, "structure": {"cell": {"a": 4.555, "c": 22.362}, "sites": [["Sc", "6c", 0, 0, 0.1201], ["Sc", "6c", 0, 0, 0.3712], ["Co", "6c", 0, 0, 0.2487], ["Ru", "3a", 0, 0, 0], ["Ga", "3b", 0, 0, 0.5]], "relaxed_in": "r²SCAN", "starting_structure": "a calculated one from the Alexandria database"}, "ground_state": {"method": "r²SCAN", "program": "dft", "energy_above_hull_meV_per_atom": 14, "magnetic_order": "antiferromagnetic"}, "notes_on_the_results": {"notes": ["By Löwdin's projections, Ga's p orbital along the axis of Vzz holds 0.98 electrons, and the two across it 1.01 each on average. These counts move charge from anions to cations, so they compare only between sites with like neighbours, and to about 0.03 electron. In our tests an imbalance of under 0.2 electron followed the gradient poorly.", "At Sc1, Sc2, Co and Ru, a coarser mesh of k-points may change the gradient by up to a quarter, or by 0.04 × 10²¹ V/m² where it is small.", "The remaining notes are on the crystal's structure and ground state.", "In its magnetic order, a distortion shifts atoms by up to 0.02 Å, which is averaged out in the structure that is given."]}, "run_times": {"this_property": ["r²SCAN single point with electric field gradients, 2 runs (16 atoms, spin-polarised): 2.0 min (384 k-points) and 2.3 min (768 k-points) on 16 vCPUs (Intel Xeon).", "r²SCAN single point (16 atoms, 384 k-points, spin-polarised): 2.6 min on 16 vCPUs (Intel Xeon).", "Together these used 1.8 vCPU-hours."]}}